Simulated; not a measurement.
{"material": "I4₁/amd YSi₂(001) on P4/mmm FeNi(001)", "family": "joints between two conductors", "design": {"substrate": "FeNi", "film": "YSi2", "fit": 1}, "method": "One abrupt interface between two stoichiometric slabs in vacuum, at 0 K, with the film strained to the substrate. Indices are on the axes of each space group's standard setting. Each crystal was relaxed beforehand in r²SCAN+rVV10 in VASP. The learned potential PET-MAD ranked its faces and endings, and with D3 chose the arrangement, and but for magnetic metals and some other magnets set the film's thinning and inner displacements and each slab's far face, which DFT holds as they are. r²SCAN+rVV10 in our DFT code (PAW, 480 eV, dipole correction) relaxed up to 6 Å on each side of the interface, and the same atoms of each slab alone, for up to three pairs of endings. The values are those of the pair with the highest work of separation less the cost of its two cuts, which is the potential's less what the bare slabs gain in DFT.", "check_against_measurements": {"summary": "The works were compared with published values for 30 pairs. The 6 pairs of solid elements, whose values rest on estimated surface energies, were 0.27 J/m² off (root mean square), but the 24 of a metal on a carbide, nitride or boride, mostly measured as liquid drops and then raised by 28% (the median by which the solid metals' calculated surface energies exceed their liquids' measured surface tensions), were 1.3 J/m² too high on average, and their differences hardly beat predicting none (1.15 against 1.26 J/m²). The work functions of 41 faces, nearly all of elements, were 0.31 eV off, and 0.11 eV too low on average. Works between other compounds, and the distance, are unchecked. About a fifth of the library was added after this comparison: most of its magnets, ordered alloys and semimetals, every crystal of over 24 atoms, and those with Pr, Nd or a noble gas.", "properties": {"work of separation": {"bar": "missed, with an error in a change of 1.18 J/m², against a bar of 0.45 and 1.44 for predicting no change", "least_change_taken_as_resolved": "1.45 J/m²"}, "contact potential": {"bar": "missed, with an error in a change of 0.41 eV, against a bar of 0.30 and 0.82 for predicting no change", "least_change_taken_as_resolved": "0.45 eV"}}}, "warnings": ["r²SCAN often makes a magnetic metal's moments too large, as it may FeNi's.", "Nothing tests how far the two crystals would react in time, or whether this interface could be grown. Other faces, endings or oxygen contents can give very different values."], "substrate": {"formula": "FeNi", "space_group": "P4/mmm", "lattice_lengths_A": [2.498, 2.498, 3.536], "face": "(001)", "cells_in_the_ending": 1, "outer_planes_before_relaxing": "Ni, Fe at 1.8 Å", "on_the_relaxed_bare_face": "each element's outermost atom lies at a depth of 0.0 Å for Ni and 1.7 Å for Fe", "bare_work_function_eV": 4.54}, "film": {"formula": "YSi2", "space_group": "I4_1/amd", "lattice_lengths_A": [3.953, 3.953, 14.593], "face": "(001)", "cells_in_the_ending": 1, "outer_planes_before_relaxing": "Si, Y at 1.2 Å, Si at 2.4 Å", "on_the_relaxed_bare_face": "each element's outermost atom lies at a depth of 0.0 Å for Si and 1.1 Å for Y", "note": "The lattice lengths are the unstrained crystal's, and the bare levels the strained film's.", "bare_work_function_eV": 4.53}, "fit": "2 cells of YSi₂(001) on 5 of FeNi(001), with [110] along [120], in 31.2 Å² and 64 atoms; the film is strained by −0.1% and −0.1% in the plane and +0.3% along its normal", "values": {"work_of_separation_J_per_m2": 3.97, "shortest_distance_across_A": 2.15, "contact_potential_eV": -0.0}, "standard_errors": {}, "definitions": {"work_of_separation_J_per_m2": "The energy to part the interface into two relaxed slabs, with the film still strained.", "shortest_distance_across_A": "The shortest distance between an atom of the substrate and one of the film.", "contact_potential_eV": "The film's work function less the substrate's, on the bare faces that join."}, "search": ["the learned potential PET-MAD, with D3's dispersion, relaxed 32 placings of 2 pairs of endings, and has a work of separation of 3.98 J/m² for this one", "FeNi ends, before relaxing and in one cell of its face, in Ni, Fe at 1.8 Å", "YSi₂ ends, before relaxing and in one cell of its face, in Si, Y at 1.2 Å, Si at 2.4 Å", "the potential has no spin, and was given Cr in place of Fe", "in the search, magnetic FeNi kept its bulk's structure throughout"], "other_endings": ["in the same DFT with FeNi ending in Fe, Ni at 1.8 Å, which ranks 0.61 J/m² behind: contact potential −0.29 eV and work of separation 3.37 J/m², with a bare work function of 4.82 eV for FeNi and Si–Fe nearest across (its joined cell's furthest atom, of Si, moved 0.62 Å)"], "bonding": "shortest distance across 2.15 Å (Si–Ni, the film's atom first); contacts within 1.17 times their covalent radii and 0.7 Å of both atoms' shortest: Si–Ni 25.6 per nm² at 2.15–2.45 Å, Y–Ni 3.2 per nm² at 2.92 Å", "magnetism": ["bulk FeNi is ferromagnetic, with 2.9 µB on Fe and 0.7 µB on Ni and 3.5 µB for each formula unit, which came lowest from 10 collinear starts in VASP's r²SCAN before it was relaxed, by 135 meV for each magnetic atom; longer and non-collinear orders weren't tried, and the real crystal's may differ", "in our DFT code's spheres, which differ from VASP's, its magnetic atoms nearest the interface have 0.4 to 0.5 µB on Ni, against 0.8 µB on Ni at the bare face; inside the slab they have 0.7 µB on Ni and 2.9 µB on Fe", "with spins started as in the bulk, the joined cell has 69.1 µB, and its parts 71.4"], "moments_of_the_structures_atoms_bohr_magnetons": [3.07, 0.76, 2.93, 0.74, 2.93, 0.78, 2.96, 0.46, 3.07, 0.76, 2.93, 0.74, 2.93, 0.78, 2.93, 0.42, 3.07, 0.76, 2.93, 0.74, 2.93, 0.79, 2.94, 0.36, 3.07, 0.76, 2.93, 0.74, 2.93, 0.78, 2.94, 0.42, 3.07, 0.76, 2.93, 0.74, 2.93, 0.78, 2.92, 0.46, -0.0, -0.0, 0.0, 0.0, 0.0, -0.0, -0.0, 0.01, 0.0, -0.0, -0.01, -0.01, -0.0, -0.0, 0.0, 0.0, 0.0, -0.0, -0.0, 0.0, 0.0, -0.0, -0.01, -0.01], "structure": {"cell_A": [[2.498, 4.996, 0.0], [-4.996, 2.498, 0.0], [0.0, 0.0, 40.32]], "symbols": "Fe Ni Fe Ni Fe Ni Fe Ni Fe Ni Fe Ni Fe Ni Fe Ni Fe Ni Fe Ni Fe Ni Fe Ni Fe Ni Fe Ni Fe Ni Fe Ni Fe Ni Fe Ni Fe Ni Fe Ni Si Y Si Si Y Si Si Y Si Si Y Si Si Y Si Si Y Si Si Y Si Si Y Si", "substrate_atoms": 40, "positions_from_the_learned_potential_A": [[-1.25, 3.75, 6.75], [-2.5, 2.5, 8.52], [-1.25, 3.75, 10.29], [-2.5, 2.5, 12.06], [-1.25, 3.75, 13.82], [-2.5, 2.5, 15.59], [-1.25, 3.75, 17.36], [-2.5, 2.5, 19.13], [-1.25, 6.24, 6.75], [-2.5, 5.0, 8.52], [-1.25, 6.24, 10.29], [-2.5, 5.0, 12.06], [-1.25, 6.24, 13.82], [-2.5, 5.0, 15.59], [-1.25, 6.24, 17.36], [-2.5, 5.0, 19.13], [-3.75, 3.75, 6.75], [0.0, 0.0, 8.52], [-3.75, 3.75, 10.29], [0.0, 0.0, 12.06], [-3.75, 3.75, 13.82], [0.0, 0.0, 15.59], [-3.75, 3.75, 17.36], [0.0, 0.0, 19.13], [1.25, 3.75, 6.75], [-0.0, 2.5, 8.52], [1.25, 3.75, 10.29], [-0.0, 2.5, 12.06], [1.25, 3.75, 13.82], [-0.0, 2.5, 15.59], [1.25, 3.75, 17.36], [-0.0, 2.5, 19.13], [-1.25, 1.25, 6.75], [-0.0, 5.0, 8.52], [-1.25, 1.25, 10.29], [-0.0, 5.0, 12.06], [-1.25, 1.25, 13.82], [-0.0, 5.0, 15.59], [-1.25, 1.25, 17.36], [-0.0, 5.0, 19.13], [0.0, 6.22, 33.57], [-1.25, 3.73, 32.47], [0.0, 6.23, 31.28], [-0.62, 1.85, 30.03], [-3.12, 3.1, 28.83], [-0.62, 1.86, 27.72], [-1.25, 3.72, 26.46], [0.0, 6.22, 25.3], [-1.25, 3.72, 24.12], [-3.2, 3.27, 22.86], [-0.93, 1.81, 21.81], [-3.55, 3.65, 20.56], [-3.75, 4.97, 33.57], [-2.49, 7.47, 32.47], [-3.74, 4.98, 31.28], [-1.87, 5.6, 30.03], [0.63, 4.35, 28.83], [-1.87, 5.6, 27.72], [-2.5, 7.47, 26.46], [-3.75, 4.97, 25.35], [-2.49, 7.48, 24.13], [0.7, 4.2, 22.87], [-1.56, 5.65, 21.8], [1.06, 3.85, 20.57]], "relaxed_positions_A": [[-1.25, 3.75, 6.75], [-2.5, 2.5, 8.52], [-1.25, 3.75, 10.29], [-2.5, 2.5, 12.06], [-1.25, 3.75, 13.82], [-2.5, 2.5, 15.59], [-1.25, 3.75, 17.36], [-2.43, 2.42, 19.09], [-1.25, 6.24, 6.75], [-2.5, 5.0, 8.52], [-1.25, 6.24, 10.29], [-2.5, 5.0, 12.06], [-1.25, 6.24, 13.82], [-2.5, 5.0, 15.59], [-1.27, 6.27, 17.33], [-2.48, 5.03, 19.13], [-3.75, 3.75, 6.75], [0.0, 0.0, 8.52], [-3.75, 3.75, 10.29], [0.0, 0.0, 12.06], [-3.75, 3.75, 13.82], [-0.0, -0.0, 15.58], [-3.74, 3.74, 17.36], [-0.0, -0.0, 19.25], [1.25, 3.75, 6.75], [0.0, 2.5, 8.52], [1.25, 3.75, 10.29], [0.0, 2.5, 12.06], [1.25, 3.75, 13.82], [0.0, 2.5, 15.59], [1.24, 3.75, 17.36], [-0.02, 2.46, 19.13], [-1.25, 1.25, 6.75], [0.0, 5.0, 8.52], [-1.25, 1.25, 10.29], [0.0, 5.0, 12.06], [-1.25, 1.25, 13.82], [-0.0, 4.99, 15.59], [-1.23, 1.22, 17.33], [-0.07, 5.07, 19.09], [-0.0, 6.22, 33.63], [-1.25, 3.73, 32.53], [0.0, 6.23, 31.34], [-0.62, 1.86, 30.09], [-3.12, 3.11, 28.89], [-0.62, 1.86, 27.78], [-1.25, 3.73, 26.52], [-0.0, 6.23, 25.34], [-1.25, 3.73, 24.15], [-3.18, 3.25, 22.87], [-0.87, 1.82, 21.85], [-3.51, 3.63, 20.52], [-3.75, 4.97, 33.63], [-2.5, 7.48, 32.53], [-3.75, 4.98, 31.34], [-1.87, 5.6, 30.09], [0.63, 4.36, 28.89], [-1.87, 5.61, 27.78], [-2.5, 7.47, 26.52], [-3.75, 4.98, 25.38], [-2.5, 7.48, 24.15], [0.68, 4.22, 22.88], [-1.63, 5.65, 21.85], [1.0, 3.86, 20.52]], "largest_force_eV_per_A": 0.021}, "run_times": ["structure search with the learned potential PET-MAD and D3 (64 atoms): 80 s on 16 vCPUs (AMD EPYC).", "r²SCAN+rVV10 relaxation of a slab in our DFT code, 5 runs (24 to 64 atoms): 36 to 1,003 s each on 16 vCPUs (Intel Xeon).", "r²SCAN+rVV10 single point of a slab in our DFT code, 5 runs (24 to 64 atoms): 14 to 472 s each on 16 vCPUs (AMD EPYC, Intel Xeon)."]}